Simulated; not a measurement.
{"formula": "Co2NiIrAl4", "space_group": "R-3m", "property": "Bader charges", "method": {"name": "r²SCAN, with Bader's analysis of the density", "program": "our DFT code", "known_error": "In our tests on over 100 crystals, our DFT code's and VASP's mean charges of an element differed by 0.01 e in the median, and by about 0.3 e at most, in perchlorates, where our DFT code's match a calculation with all the electrons."}, "notes": ["Sites are numbered by element in the order of the structure's list, and are given only where an element's atoms differ by 0.05 e or more.", "A Bader charge is not an oxidation state: in a salt it's usually smaller, and in an alloy it also counts how the atoms share the space.", "Our own script averages the atoms' charges, and gives any maximum of the density on a bond between two like atoms of a non-metal or metalloid to those atoms.", "Electrons between the atoms, as in an electride, count as an atom's unless the density has a maximum there.", "The values leave out spin–orbit coupling.", "The remaining notes are on the crystal's structure and ground state.", "r²SCAN puts the magnetic metals Cr, Fe and Co too low in energy beside many of their compounds, so one that has been made can seem unstable, most of all where that element is among its competing phases.", "r²SCAN can give a metal moments that are too large, or that the real one lacks, and can choose the wrong order."], "caution": "The crystal's structure or ground state is in some doubt; see the notes after the results.", "values": {"mean_charges_e": {"Co": -1.27, "Ni": -1.94, "Ir": -3.65, "Al": 2.03}, "charges_of_unlike_sites_e": {"Al1": 2.11, "Al2": 1.95}, "mean_basin_volumes_Å3": {"Co": 16.0, "Ni": 18.3, "Ir": 27.1, "Al": 5.1}}, "structure": {"cell": {"a": 4.107, "c": 20.118}, "sites": [["Co", "6c", 0, 0, 0.2512], ["Ni", "3a", 0, 0, 0], ["Ir", "3b", 0, 0, 0.5], ["Al", "6c", 0, 0, 0.1233], ["Al", "6c", 0, 0, 0.3735]], "relaxed_in": "r²SCAN", "starting_structure": "a calculated one from the Alexandria database"}, "ground_state": {"method": "r²SCAN", "program": "our DFT code", "energy_above_hull_meV_per_atom": 6, "magnetic_order": "antiferromagnetic"}, "notes_on_the_results": {"notes": ["The remaining notes are on the crystal's structure and ground state.", "In its magnetic order, a distortion strains the crystal by up to 0.4%, which is averaged out in the structure that is given."]}, "run_times": {"this_property": ["Our DFT code, r²SCAN single point with Bader charges (16 atoms, 432 k-points, spin-polarised): 47 s on 16 vCPUs (AMD EPYC)."]}}